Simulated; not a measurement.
{"formula": "La2O2(O2)", "space_group": "C2/m", "property": "refractive index and optical absorption", "method": {"name": "r²SCAN by independent particles, moved to HSE06's gap, without excitons, local fields, phonons or spin–orbit coupling", "program": "dft", "known_error": "In our tests on 54 crystals with direct gaps over 1.2 eV, it missed the refractive index measured below the gap by 3% on average, while Abbe numbers were about a quarter too high, and absorption near the edge was often only half the measured."}, "notes": ["r²SCAN misplaces the f levels of La, so the transitions from or to them are unreliable.", "Coordinates of k are in the reciprocal axes of the conventional cell.", "The remaining notes are on the crystal's structure and ground state.", "The gap in r²SCAN is typically 20 to 30% too narrow, by our tests."], "values": {"refractive_index_at_long_wavelengths": 1.96, "electronic_permittivity": 3.83, "refractive_index_at_589_nm": 1.99, "refractive_index_at_589_nm_by_polarisation": {"at 44° from c": 1.96, "along b": 1.96, "at 36° from a": 2.05}, "birefringence_at_long_wavelengths": 0.082, "birefringence_at_589_nm": 0.089, "abbe_number": 41, "onset_of_direct_absorption_at_1_per_μm_eV": 5.47, "onset_above_band_gap_eV": 0.19, "onset_of_direct_absorption_at_10_per_μm_eV": 5.93, "direct_absorption_at_589_nm_per_μm": 0, "efficiency_of_an_ideal_solar_cell_0.5_μm_thick_by_direct_absorption_percent": 0.0}, "structure": {"cell": {"a": 6.811, "b": 4.126, "c": 6.683, "beta": 97.82}, "sites": [["La", "4i", 0.2008, 0, 0.2312], ["O", "4i", 0.1532, 0, 0.8614], ["O", "4i", 0.4271, 0, 0.5729]], "relaxed_in": "r²SCAN", "starting_structure": "a calculated one from the Open Quantum Materials Database"}, "ground_state": {"method": "r²SCAN", "program": "dft", "energy_above_hull_meV_per_atom": 0, "magnetic_order": "none"}, "notes_on_the_results": {"notes": ["Every transition is moved up by 1.23 eV, which makes the least direct gap 5.44 eV, as in HSE06. The band gap in HSE06 is 5.28 eV, and without phonons nothing is absorbed between the two.", "The transition across r²SCAN's least direct gap, at a point near k = (0.5, 0, 0.03), is weak: its Kane energy 2|p|²/m is 0.06 eV, as a mean over polarisations. The first transition at that point whose mean Kane energy is 1 eV or more lies 0.99 eV higher.", "Some polarisation reaches 1 per μm at 5.44 eV, and at 5.70 eV all of them do, a spread of 0.26 eV.", "Up to 12 eV, the mean ε₂, smoothed, has peaks of 5.7 at 7.2 eV and 10 at 11.1 eV.", "The onsets share the error of HSE06's gap. In our tests on crystals other than halides to which it gave 4 to 6 eV, HSE06 missed 14 measured band gaps by 0.4 eV on average, nearly always too narrow, and 28 edges of absorption by as much, either way."]}, "run_times": {"this_property": ["HSE06 single point with band energies (6 atoms, 64 k-points, bands at 7 k-points): 26 s on 16 vCPUs (AMD EPYC).", "r²SCAN single point with independent-particle optics, 2 runs (6 atoms, 192 k-points): 12 s (1 k-point for the optics, 36 empty bands) and 9.7 min (44 empty bands) on 4 vCPUs (Intel Xeon).", "Together these used 46 vCPU-minutes."]}}